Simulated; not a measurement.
{"material": "amorphous Mg₀.₉Be₀.₁O₁ on GaN", "family": "amorphous insulators on GaN and silicon carbide", "design": {"channel": "GaN", "host": "Mg", "guest": "Be", "share": 0.1, "nitrogen": 0}, "what": "one cell of amorphous Mg₀.₉Be₀.₁O₁", "formula": "Be7Mg60O67", "method": "Quenched from the melt with the learned potential PET-MAD, which also gave the vibrations, and relaxed with its cell in r²SCAN (our DFT code). The gap with vibrations is from one snapshot, so its difference from the gap at rest is noisy. A gap is at Γ. It passes over one filled level for every 20 anions, and up to as many empty ones that are spread over fewer than ten atoms. The optical permittivity is from r²SCAN in VASP.", "check_against_measurements": {"summary": "Barriers for holes were compared with 18 photoemission values from three groups, mostly of simple oxides on GaN. A change of insulator within one group's values was 0.63 eV off, against 1.03 eV for predicting no change, but among the metal oxides alone it was hardly better than predicting no change. Barriers for electrons failed the same check (1.6 eV off, no better than no change), and oxynitrides, the interface's own dipole and the other properties are unchecked.", "properties": {"barrier for holes": {"bar": "missed, with an error in a change of 0.63 eV, where 0.5 was allowed and predicting no change gives 1.03", "least_change_taken_as_resolved": "0.65 eV"}}, "failed": {"barrier for electrons": "an error in a change of 1.63 eV, against a bar of 0.50 and 1.60 for predicting no change"}}, "known_limit": "Against 12 measured cases on GaN and SiC, ten of this method's conduction edges were within about 0.8 eV, as often high as low. MgO's was about 3 eV too low, and that of an oxide of Al and Ti 1.5 eV too high. So a change in the barrier for electrons between insulators was no better than predicting none.", "caveats": ["By our own rule, a cell is partly crystallised if its cations' strongest Bragg peak is over half a perfect crystal's. Glassy ones have 0.15 to 0.4 of it, and some lie between.", "The hybrid's gaps of these glasses can miss those of real films by about 2 eV either way. Silica's is 9.9 eV against a measured 8.9 (Afanas'ev and Stesmans, 2000), and MgO's barriers on GaN are 2.3 eV for holes and 0.1 for electrons, against a measured 1.2 and 2.8 (Supardan and colleagues, 2019)."], "quench_ps": 14.7, "partly_crystallised": false, "density_g_cm3": 2.866, "optical_permittivity_zz": 2.867, "gap_ev": {"r2scan": 3.642, "hse06": 4.598, "dielectric_dependent_pbe0": 6.268, "dielectric_dependent_pbe0_with_vibrations": 6.007}, "cations": {"Be": {"anions_around": 3.286, "median_bond_angstrom": 1.573}, "Mg": {"anions_around": 4.533, "median_bond_angstrom": 2.016}}, "largest_force_left_ev_angstrom": 0.022, "structure_from_learned_potential": {"lattice_angstrom": [[11.476, 0.0, 0.0], [0.0, 11.476, 0.0], [0.0, 0.0, 11.476]], "sites_fractional": [["O", 0.3662, 0.3828, 0.2763], ["Mg", 0.5895, 0.6056, 0.3097], ["O", 0.2288, 0.1222, 0.9094], ["O", 0.693, 0.7024, 0.5845], ["Mg", 0.1168, 0.584, 0.2218], ["O", 0.7872, 0.4647, 0.6436], ["Mg", 0.9601, 0.3169, 0.1933], ["Mg", 0.8942, 0.6012, 0.1], ["Mg", 0.8622, 0.9715, 0.8675], ["O", 0.3661, 0.2788, 0.0508], ["Mg", 0.9779, 0.0956, 0.6459], ["O", 0.6321, 0.7766, 0.3115], ["O", 0.478, 0.5463, 0.4271], ["O", 0.4688, 0.7225, 0.0167], ["Mg", 0.7143, 0.2961, 0.6902], ["O", 0.8031, 0.2616, 0.1115], ["Mg", 0.4754, 0.8347, 0.3353], ["Mg", 0.5548, 0.5669, 0.0511], ["Mg", 0.1054, 0.0481, 0.3057], ["O", 0.9712, 0.7143, 0.6912], ["Be", 0.0478, 0.6401, 0.5855], ["O", 0.5706, 0.9341, 0.6577], ["Be", 0.7261, 0.7566, 0.9367], ["O", 0.0793, 0.9863, 0.1415], ["Mg", 0.285, 0.2859, 0.8976], ["O", 0.4458, 0.9743, 0.893], ["Mg", 0.1764, 0.6399, 0.963], ["O", 0.5427, 0.5073, 0.6471], ["Mg", 0.8965, 0.5132, 0.3704], ["O", 0.7369, 0.5661, 0.3796], ["O", 0.7941, 0.9871, 0.2276], ["O", 0.627, 0.3261, 0.4985], ["Mg", 0.0597, 0.8763, 0.7851], ["Mg", 0.2937, 0.2624, 0.3664], ["O", 0.5543, 0.1785, 0.2456], ["Mg", 0.5031, 0.6726, 0.5745], ["Mg", 0.4221, 0.6612, 0.8704], ["Mg", 0.3504, 0.68, 0.1379], ["Mg", 0.4462, 0.9536, 0.5344], ["Mg", 0.8664, 0.026, 0.3803], ["Mg", 0.6025, 0.0433, 0.8387], ["Mg", 0.169, 0.4851, 0.7409], ["O", 0.8248, 0.4631, 0.0176], ["Mg", 0.0374, 0.4144, 0.979], ["Mg", 0.6663, 0.4926, 0.5199], ["Mg", 0.454, 0.181, 0.675], ["O", 0.6188, 0.1566, 0.7067], ["Mg", 0.5456, 0.192, 0.4227], ["O", 0.2328, 0.8766, 0.7861], ["O", 0.1104, 0.3032, 0.0995], ["O", 0.3565, 0.0415, 0.6506], ["Mg", 0.9153, 0.851, 0.5976], ["O", 0.8312, 0.0802, 0.9957], ["O", 0.0507, 0.5012, 0.6218], ["O", 0.4096, 0.7938, 0.4897], ["Mg", 0.5548, 0.3309, 0.9213], ["O", 0.61, 0.4029, 0.0861], ["Mg", 0.4554, 0.4099, 0.527], ["Mg", 0.7773, 0.255, 0.4652], ["Mg", 0.2608, 0.745, 0.4137], ["Mg", 0.1987, 0.1433, 0.0972], ["Mg", 0.4154, 0.0626, 0.2334], ["O", 0.2647, 0.6034, 0.8201], ["Mg", 0.7497, 0.7378, 0.4275], ["O", 0.75, 0.714, 0.0629], ["O", 0.9528, 0.6464, 0.4724], ["O", 0.9722, 0.1634, 0.2708], ["O", 0.2309, 0.5538, 0.0968], ["Mg", 0.231, 0.8965, 0.1729], ["O", 0.4384, 0.7371, 0.7235], ["Mg", 0.0359, 0.8295, 0.0657], ["O", 0.6763, 0.8813, 0.8999], ["Mg", 0.8421, 0.6203, 0.6235], ["Mg", 0.5277, 0.8796, 0.008], ["O", 0.5127, 0.5165, 0.8878], ["O", 0.8678, 0.8641, 0.4353], ["Mg", 0.9948, 0.7773, 0.3586], ["O", 0.3298, 0.0138, 0.0931], ["Be", 0.3848, 0.5204, 0.3133], ["O", 0.2977, 0.4406, 0.6246], ["Mg", 0.675, 0.1145, 0.097], ["O", 0.5814, 0.9594, 0.1467], ["O", 0.8565, 0.2205, 0.6201], ["O", 0.749, 0.6756, 0.8252], ["O", 0.9548, 0.8328, 0.9168], ["O", 0.3989, 0.244, 0.5106], ["O", 0.7163, 0.0959, 0.4417], ["O", 0.9069, 0.3553, 0.4299], ["Mg", 0.9207, 0.0589, 0.1422], ["O", 0.7054, 0.3709, 0.8421], ["Mg", 0.6803, 0.8164, 0.7216], ["O", 0.8132, 0.9437, 0.6953], ["Mg", 0.4144, 0.4631, 0.7525], ["Mg", 0.2726, 0.9394, 0.9427], ["Mg", 0.6579, 0.5286, 0.7803], ["O", 0.9203, 0.2912, 0.9071], ["O", 0.0677, 0.9299, 0.6205], ["O", 0.9711, 0.4877, 0.2189], ["Be", 0.087, 0.9556, 0.4944], ["O", 0.1646, 0.3308, 0.4479], ["O", 0.4872, 0.006, 0.3818], ["O", 0.1461, 0.3668, 0.8567], ["O", 0.0036, 0.7218, 0.1971], ["O", 0.1306, 0.8862, 0.386], ["Mg", 0.4166, 0.119, 0.9841], ["Mg", 0.192, 0.5035, 0.4939], ["Be", 0.8187, 0.3855, 0.9076], ["O", 0.0209, 0.0723, 0.4636], ["Mg", 0.0287, 0.2398, 0.418], ["O", 0.4667, 0.5721, 0.202], ["Be", 0.8527, 0.2103, 0.9924], ["Mg", 0.2611, 0.3911, 0.1345], ["Mg", 0.7124, 0.8413, 0.1723], ["O", 0.4196, 0.297, 0.7974], ["O", 0.2459, 0.5781, 0.3435], ["O", 0.3329, 0.7998, 0.2573], ["Mg", 0.2029, 0.0449, 0.7241], ["Mg", 0.7, 0.0421, 0.6099], ["Mg", 0.2661, 0.7286, 0.6941], ["O", 0.2519, 0.1286, 0.2745], ["Mg", 0.4182, 0.9057, 0.7449], ["O", 0.2039, 0.7989, 0.031], ["Mg", 0.9336, 0.3798, 0.6037], ["Mg", 0.4914, 0.3214, 0.1743], ["Mg", 0.0683, 0.2051, 0.8417], ["O", 0.0111, 0.0449, 0.8115], ["Be", 0.7402, 0.3803, 0.0841], ["Mg", 0.9216, 0.679, 0.8536], ["O", 0.1239, 0.192, 0.6733], ["Mg", 0.6393, 0.0197, 0.3033], ["Mg", 0.2389, 0.2805, 0.5929], ["O", 0.5804, 0.1622, 0.9655], ["O", 0.0147, 0.5869, 0.9588], ["O", 0.1784, 0.6763, 0.5582]]}, "structure_after_r2scan": {"lattice_angstrom": [[11.334, -0.009, -0.047], [-0.009, 11.265, -0.096], [-0.047, -0.096, 11.768]], "sites_fractional": [["O", 0.3599, 0.3851, 0.275], ["Mg", 0.5871, 0.6031, 0.3129], ["O", 0.2293, 0.1258, 0.91], ["O", 0.6962, 0.6974, 0.5856], ["Mg", 0.1143, 0.5863, 0.2223], ["O", 0.7889, 0.4586, 0.6471], ["Mg", 0.9593, 0.3133, 0.1913], ["Mg", 0.8934, 0.6016, 0.1007], ["Mg", 0.8661, 0.9714, 0.8669], ["O", 0.3689, 0.2914, 0.0461], ["Mg", 0.9802, 0.0942, 0.645], ["O", 0.6314, 0.7849, 0.3149], ["O", 0.4717, 0.5493, 0.427], ["O", 0.4656, 0.7298, 0.0177], ["Mg", 0.7235, 0.2938, 0.7029], ["O", 0.8011, 0.2583, 0.1136], ["Mg", 0.466, 0.8311, 0.3391], ["Mg", 0.567, 0.5818, 0.0506], ["Mg", 0.1103, 0.0433, 0.3044], ["O", 0.9761, 0.7143, 0.6949], ["Be", 0.0517, 0.6399, 0.586], ["O", 0.5694, 0.9321, 0.6416], ["Be", 0.7206, 0.7564, 0.933], ["O", 0.0836, 0.9847, 0.1397], ["Mg", 0.2823, 0.2951, 0.8989], ["O", 0.4483, 0.9804, 0.8851], ["Mg", 0.1788, 0.6337, 0.9605], ["O", 0.5418, 0.507, 0.6458], ["Mg", 0.8966, 0.5111, 0.3738], ["O", 0.7355, 0.5661, 0.3824], ["O", 0.8032, 0.9714, 0.2333], ["O", 0.6231, 0.3283, 0.4907], ["Mg", 0.0583, 0.8713, 0.779], ["Mg", 0.2984, 0.2571, 0.3613], ["O", 0.5516, 0.1906, 0.2408], ["Mg", 0.4998, 0.6756, 0.5737], ["Mg", 0.4243, 0.6678, 0.8711], ["Mg", 0.35, 0.6799, 0.1352], ["Mg", 0.4399, 0.9632, 0.5288], ["Mg", 0.8711, 0.0295, 0.3801], ["Mg", 0.6101, 0.0519, 0.8504], ["Mg", 0.1687, 0.477, 0.7373], ["O", 0.8347, 0.4568, 0.0218], ["Mg", 0.0297, 0.4147, 0.9826], ["Mg", 0.6682, 0.4941, 0.5239], ["Mg", 0.4589, 0.184, 0.6778], ["O", 0.6234, 0.1554, 0.7151], ["Mg", 0.5487, 0.1882, 0.4116], ["O", 0.2337, 0.8765, 0.7832], ["O", 0.1063, 0.2999, 0.098], ["O", 0.3518, 0.0486, 0.6499], ["Mg", 0.9138, 0.8469, 0.5966], ["O", 0.834, 0.0713, 0.0003], ["O", 0.0495, 0.4999, 0.6212], ["O", 0.4034, 0.7974, 0.4898], ["Mg", 0.5528, 0.3405, 0.9272], ["O", 0.6146, 0.4131, 0.0867], ["Mg", 0.4569, 0.4075, 0.5245], ["Mg", 0.774, 0.2547, 0.4726], ["Mg", 0.2532, 0.7466, 0.4154], ["Mg", 0.1963, 0.1394, 0.0948], ["Mg", 0.4287, 0.0612, 0.2232], ["O", 0.2672, 0.5994, 0.8182], ["Mg", 0.7473, 0.7384, 0.4329], ["O", 0.7334, 0.7043, 0.0574], ["O", 0.953, 0.6492, 0.4766], ["O", 0.9722, 0.1602, 0.2709], ["O", 0.2263, 0.5542, 0.0982], ["Mg", 0.2394, 0.9001, 0.1612], ["O", 0.4428, 0.7377, 0.7243], ["Mg", 0.0384, 0.8249, 0.0617], ["O", 0.6742, 0.8832, 0.8994], ["Mg", 0.8485, 0.6147, 0.6248], ["Mg", 0.523, 0.8907, 0.009], ["O", 0.5156, 0.5227, 0.8876], ["O", 0.864, 0.8677, 0.4402], ["Mg", 0.9874, 0.7788, 0.3568], ["O", 0.3397, 0.0138, 0.0832], ["Be", 0.3774, 0.5228, 0.315], ["O", 0.2987, 0.4337, 0.6241], ["Mg", 0.6647, 0.1254, 0.1127], ["O", 0.5836, 0.9619, 0.1502], ["O", 0.8532, 0.213, 0.6213], ["O", 0.7486, 0.6764, 0.8242], ["O", 0.9573, 0.833, 0.9157], ["O", 0.4019, 0.2371, 0.5051], ["O", 0.7163, 0.0928, 0.4409], ["O", 0.906, 0.3541, 0.4378], ["Mg", 0.9199, 0.0514, 0.1442], ["O", 0.7043, 0.3761, 0.8461], ["Mg", 0.6775, 0.817, 0.7196], ["O", 0.8134, 0.9398, 0.6979], ["Mg", 0.415, 0.4656, 0.7513], ["Mg", 0.2748, 0.9384, 0.9359], ["Mg", 0.6568, 0.5303, 0.7782], ["O", 0.9137, 0.2819, 0.9085], ["O", 0.0658, 0.9309, 0.6173], ["O", 0.9681, 0.4861, 0.2243], ["Be", 0.0856, 0.9564, 0.4945], ["O", 0.1696, 0.3261, 0.445], ["O", 0.4875, 0.0063, 0.3767], ["O", 0.1388, 0.3728, 0.8613], ["O", 0.9966, 0.7243, 0.1957], ["O", 0.1261, 0.8828, 0.3895], ["Mg", 0.4139, 0.1286, 0.9761], ["Mg", 0.1946, 0.5002, 0.4939], ["Be", 0.8173, 0.3821, 0.912], ["O", 0.026, 0.0763, 0.4628], ["Mg", 0.0293, 0.2416, 0.4126], ["O", 0.4673, 0.5737, 0.202], ["Be", 0.8489, 0.2032, 0.9962], ["Mg", 0.2567, 0.3905, 0.1354], ["Mg", 0.7108, 0.8355, 0.1671], ["O", 0.4199, 0.2982, 0.8018], ["O", 0.2391, 0.5788, 0.3448], ["O", 0.3259, 0.7992, 0.256], ["Mg", 0.2004, 0.0484, 0.7294], ["Mg", 0.7027, 0.0423, 0.6114], ["Mg", 0.2678, 0.7261, 0.6956], ["O", 0.2576, 0.1217, 0.2663], ["Mg", 0.4224, 0.9115, 0.7373], ["O", 0.2077, 0.7974, 0.0253], ["Mg", 0.9377, 0.3716, 0.6059], ["Mg", 0.4907, 0.3374, 0.1738], ["Mg", 0.0647, 0.2071, 0.8428], ["O", 0.0151, 0.0436, 0.807], ["Be", 0.7434, 0.3815, 0.0873], ["Mg", 0.9218, 0.6779, 0.8532], ["O", 0.1211, 0.201, 0.6763], ["Mg", 0.6481, 0.9865, 0.3161], ["Mg", 0.2422, 0.2695, 0.5853], ["O", 0.5823, 0.1689, 0.9733], ["O", 0.0124, 0.5914, 0.9637], ["O", 0.1828, 0.6738, 0.5604]]}, "run_times": ["r²SCAN and HSE06 on the channel's crystal in our DFT code (4 atoms): 11 s on 16 vCPUs (Intel Xeon).", "melt, quench and vibrations of the glass with PET-MAD, 6 runs (134 atoms): 1,960 to 3,167 s each on 4 vCPUs (AMD EPYC).", "r²SCAN relaxation of the glass in our DFT code, 6 runs (134 atoms): 152 to 632 s each on 16 vCPUs (AMD EPYC, Intel Xeon).", "levels of the glass in our DFT code, once with HSE06 and twice with dielectric-dependent PBE0, 6 runs (134 atoms): 310 to 673 s each on 16 vCPUs (AMD EPYC, Intel Xeon).", "melt and quench of the insulator on the channel with PET-MAD, 10 runs (317 atoms): 960 to 3,213 s each on 16 vCPUs (AMD EPYC, Intel Xeon).", "r²SCAN relaxation of the stack in our DFT code, 10 runs (407 atoms): 341 to 973 s each on 16 vCPUs (AMD EPYC, Intel Xeon)."]}